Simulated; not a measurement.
{"formula": "Sr2MgGe2O7", "space_group": "P-42_1m", "property": "Seebeck coefficient against doping and temperature", "of": {"carriers": "electrons"}, "method": {"name": "Boltzmann equation at a constant relaxation time, on HSE06's bands with spin–orbit coupling, as our own script fitted them to its levels and r²SCAN's", "program": "The DFT code and BoltzTraP2 26.3.1", "known_error": "In our only tests with gaps over 1 eV in r²SCAN, on three oxides and TiCoSb, whose gaps reach 2.2 eV, it fell short of all 14 measured coefficients, typically by a third. Our checks add no k-points between the lines that a note describes, so a value can occasionally be off by several times what they show, above all where many bands cross near an edge, as in a supercell."}, "notes": ["Each mass is that of one parabolic band with as many electrons and the same conductivity or Seebeck coefficient.", "The values without an axis are for grains of all orientations side by side.", "While one sign of carrier conducts, the coefficient depends on how the relaxation time changes with energy, and not on its length. The second set of values has scattering in proportion to the density of states, which in doped crystals missed measurements by more, nearly always falling short, and sometimes had the wrong sign.", "The highest power factor is sought among the dopings of 10¹⁷ to 10²¹ per cm³ that give the coefficient the carriers' own sign, and leave the Fermi level within 0.5 eV of the gap.", "Doping only moves the Fermi level in the static crystal's bands, which is crude at 10²¹ per cm³. Phonon drag and polarons are left out, and whether the crystal can be so doped or so heated isn't calculated.", "The remaining notes are on the crystal's structure and ground state.", "The gap in r²SCAN is typically 20 to 30% too narrow, by our tests."], "caution": "Some of these results are doubtful; see the notes after them.", "structure": {"cell": {"a": 8.175, "c": 5.318}, "sites": [["Sr", "4e", 0.1652, 0.6652, 0.4917], ["Mg", "2a", 0, 0, 0], ["Ge", "4e", 0.3572, 0.8572, 0.0505], ["O", "2c", 0, 0.5, 0.817], ["O", "4e", 0.3615, 0.8615, 0.7261], ["O", "8f", 0.0816, 0.1783, 0.7949]], "relaxed_in": "r²SCAN", "starting_structure": "a calculated one from the Materials Project"}, "values": {"net_doping_per_cm3": [1e+18, 1e+19, 1e+20, 1e+21], "seebeck_coefficient_microvolt_per_K": {"300 K": [-382, -194, -58, null], "600 K": [-472, -278, -109, null], "900 K": [-526, -330, -149, null]}, "seebeck_coefficient_with_scattering_by_density_of_states_microvolt_per_K": {"300 K": [-337, -154, -36, null], "600 K": [-425, -232, -74, null], "900 K": [-476, -281, -107, null]}, "seebeck_coefficient_by_axis_microvolt_per_K": {"a": {"300 K": [-382, -194, -58, null], "600 K": [-472, -278, -109, null], "900 K": [-526, -330, -149, null]}, "c": {"300 K": [-382, -194, -58, null], "600 K": [-472, -278, -109, null], "900 K": [-526, -329, -149, null]}}, "conductivity_over_relaxation_time_1e18_per_ohm_m_s": {"300 K": [0.066, 0.65, 6.2, null], "600 K": [0.064, 0.64, 6.1, null], "900 K": [0.062, 0.62, 6.0, null]}, "conductivity_over_relaxation_time_by_axis_1e18_per_ohm_m_s": {"a": {"300 K": [0.066, 0.65, 6.2, null], "600 K": [0.064, 0.64, 6.1, null], "900 K": [0.062, 0.62, 6.0, null]}, "c": {"300 K": [0.066, 0.65, 6.2, null], "600 K": [0.064, 0.63, 6.1, null], "900 K": [0.062, 0.62, 5.9, null]}}, "fermi_level_above_the_conduction_band_bottom_eV": {"300 K": [-0.05, 0.02, 0.18, null], "600 K": [-0.15, -0.03, 0.17, null], "900 K": [-0.28, -0.1, 0.14, null]}, "conductivity_mass_in_electron_masses": {"300 K": [0.43, 0.43, 0.45, null], "600 K": [0.44, 0.44, 0.46, null], "900 K": [0.45, 0.46, 0.47, null]}, "seebeck_mass_in_electron_masses": {"300 K": [0.42, 0.42, 0.43, null], "600 K": [0.42, 0.43, 0.43, null], "900 K": [0.43, 0.43, 0.43, null]}, "highest_power_factor_over_relaxation_time_1e10_W_per_m_K2_s": {"300 K": 2.7, "600 K": 7.4, "900 K": 13}, "doping_at_that_power_factor_per_cm3": {"300 K": 2e+19, "600 K": 7e+19, "900 K": 1e+20}, "seebeck_coefficient_at_that_power_factor_microvolt_per_K": {"300 K": -131, "600 K": -133, "900 K": -136}, "gap_of_these_bands_eV": 5.48}, "ground_state": {"method": "r²SCAN", "program": "dft", "energy_above_hull_meV_per_atom": 0, "magnetic_order": "none"}, "notes_on_the_results": {"notes": ["The bands are r²SCAN's, corrected by a fit to HSE06's own levels at 36 k-points. Near the edges the fit misses a point that is left out of it by about 3 meV, on average.", "The bands have a gap of 5.48 eV.", "Within 0.3 eV of their bottom, the conduction bands have minima at Γ (one valley).", "The sums count the calculated bands' states within 1.2 eV of the band edges, with BoltzTraP2's limit on the Fermi function's argument (fd._FD_XMAX) set to 60. For the second set, our script finds the mean squared velocity at each energy in bins of 0.005 meV, on up to eight randomly shifted k-meshes.", "BoltzTraP2 interpolated the bands from 229 k-points that symmetry leaves distinct, and misses further points near the edges by about 2 meV. The crystal's lattice planes lie up to 8.2 Å apart, so each k-point near a band edge was put on a line of 20 across the zone, at right angles to those planes. As a check, the sums were repeated with lines of half as many, with other random shifts. That changes the given tables of Seebeck coefficients and conductivities by 2% or less, with a coefficient's size taken as at least 86 μV/K and at most 500.", "A null Seebeck coefficient at one doping is where the Fermi level would lie over 0.5 eV beyond the gap, which wasn't calculated."]}, "run_times": {"this_property": ["r²SCAN+SOC single point with band energies, 7 runs (24 atoms, 24 k-points): from 31 s (bands at 5 k-points) to 8.1 min (bands at 63 k-points) on 16 vCPUs, summing to 21 min.", "Gaussian-process model of a hybrid's correction to the bands, 3 runs: 1 to 2 s each on 4 vCPUs (AMD EPYC), summing to 5 s.", "HSE06+SOC single point with band energies, 4 runs (24 atoms, 12 k-points, light settings): from 3.1 min (bands at 6 k-points) to 4.8 min (bands at 9 k-points) on 32 vCPUs, summing to 16 min.", "BoltzTraP2, band interpolation and Boltzmann transport, 2 runs (24 atoms, 48 bands): 37 s (125 irreducible k-points) and 55 s (229 irreducible k-points) on 4 vCPUs (AMD EPYC).", "BoltzTraP2, band interpolation and search for valleys (24 atoms, 48 bands, 46 irreducible k-points): 5 s on 4 vCPUs (AMD EPYC).", "Together these used 14 vCPU-hours."]}}